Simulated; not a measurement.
{"material": "amorphous Ge₂₄Sn₁₁Se₃₈Te₂₇", "nominal_atomic_percent": {"Ge": 24.0, "Se": 38.0, "Sn": 11.0, "Te": 27.0}, "how_its_cells_were_made": "A learned potential (a NEP) cooled 6 melts of about 100 atoms (starting temperature 1200 K) at 0.7 K/ps, under 0.3 GPa, and another, PET-MAD, annealed them. VASP, in r²SCAN+rVV10 without spin, then relaxed each glass's atoms and volume at 0 K. The melts were cooled under a load, which was chosen to bring six trial glasses near their measured densities. So fast a quench leaves more disorder than a real glass has, and the composition may really crystallise or unmix.", "cells": 6, "density": {"method": "The volume that VASP's r²SCAN+rVV10 gave after the learned potential's quench.", "known_error": "It was about 4% under the measured density in 32 chalcogenide glasses and films.", "g_per_cm3": 5.05}, "thermal_conductivity": {"method": "Calculated by the harmonic theory of Allen and Feldman, in r²SCAN+rVV10 without spin, by our plane-wave PAW DFT code. That relaxed each cell's atoms again at its volume, to 0.003 eV/Å, and found its force constants by perturbation theory, at 300 eV and Γ. They were interpolated to 4×4×4 wavevectors, with the long-ranged forces of the Born charges. Those forces are left out in cells 1 and 2, and the levels there are smeared by 0.05 eV. A mode's diffusivity sums its couplings to the others by the heat flux, and we gave that sum's delta function a Gaussian's standard deviation of 0.33 to 0.35 meV, which is four spacings of the lower half of the modes. The modes have Bose–Einstein statistics, and the structure is frozen at every temperature. Anharmonicity, the long free paths of sound waves, any electrons' heat and a film's interfaces are left out.", "known_error": "It usually reads low, and it failed its check on changes. For about 35 chalcogenide glasses and films at room temperature, it gave a median of about 0.75 of the measured value, and 0.6 to 1.15 for eight in ten. Most bulk selenides read about 0.7, as did Ge₂Sb₂Te₅, the best-measured film, while one laboratory's films and two Te-rich glasses mostly read high. It followed the changes among bulk Ge–Ga–Se glasses, but among like tellurides it did worse than assuming none. Other temperatures are unchecked, and many such glasses soften or crystallise below 600 K.", "numerical_tests": "In tests on about ten chalcogenide cells, another k-point moved the value at 300 K by up to 4%, and the recommended 500 eV by about 1% at most. Leaving out the Born charges' forces lowered it by 2 to 6%. VASP's force constants, with our own sum, gave 7% more in one cell. Twice the atoms moved GeSe₂'s by −1 ± 3%.", "at_300_k_w_per_m_k": 0.142, "its_standard_error_over_the_cells": 0.003, "by_cell_at_300_k_w_per_m_k": {"1": 0.137, "2": 0.147, "3": 0.156, "4": 0.137, "5": 0.14, "6": 0.138}, "thermal_diffusivity_at_300_k_mm2_per_s": 0.112, "by_temperature_w_per_m_k": {"100 K": 0.132, "150 K": 0.138, "200 K": 0.141, "250 K": 0.142, "300 K": 0.142, "400 K": 0.143, "500 K": 0.143, "600 K": 0.144}, "notes_on_the_results": {"cautions": ["Cell 2: Its response to a field was very uneven, or off by over 10% by the program's estimate, so it was run again without the field.", "Cell 5: It had an imaginary mode of 7.5 cm⁻¹ at Γ, and was pushed along that and relaxed again."]}}, "minimum_thermal_conductivity": {"method": "Cahill and Pohl's formula, for comparison, with the speeds of sound from Voigt's averages of VASP's r²SCAN+rVV10 elastic constants. For those a learned potential proposed how the ions follow a strain.", "known_error": "It reads high. For about 35 chalcogenides, the value at 300 K was a median 1.3 times the measured one, and 1.1 to 2.1 for eight in ten. Such cells' Young's moduli average about 14% under the measured ones, so the speeds are probably a little low.", "longitudinal_and_transverse_speeds_km_per_s": [2.36, 1.27], "at_300_k_w_per_m_k": 0.27, "at_high_temperature_w_per_m_k": 0.28}, "thermodynamics": {"method": "Our harmonic sums over the same r²SCAN+rVV10 modes of our DFT code, at constant volume.", "known_error": "They weren't checked against measurements. They leave out anharmonicity, expansion, the glass transition and the configurational entropy.", "heat_capacity_j_per_g_k": {"100 K": 0.196, "150 K": 0.226, "200 K": 0.241, "250 K": 0.248, "300 K": 0.252, "400 K": 0.257, "500 K": 0.259, "600 K": 0.26}, "vibrational_entropy_at_300_k_j_per_k_and_mole_of_atoms": 44.3, "zero_point_energy_mev_per_atom": 23.3}, "vibrations": {"method": "Our sums over the same harmonic r²SCAN+rVV10 modes and Allen–Feldman diffusivities of our DFT code, with the cells pooled. A participation ratio is 1 where all atoms share a mode's energy equally.", "known_error": "They weren't checked against measurements. In four cells of various glasses, VASP's wavenumbers agreed within about 5 cm⁻¹ (root mean square). So small a cell describes the lowest band poorly, and overstates a localised mode's participation ratio.", "columns": ["per cent of the modes", "their mean diffusivity in mm²/s", "per cent of the conductivity at 300 K", "their mean participation ratio at Γ", "per cent of the infrared intensity at Γ, by the Born charges of cells 3, 4, 5 and 6"], "by_wavenumber_per_cm": {"0 to 20": [2.8, 0.455, 11.7, 0.31, 0.7], "20 to 40": [9.8, 0.276, 25.2, 0.43, 2.9], "40 to 60": [12.8, 0.194, 23.0, 0.44, 4.1], "60 to 80": [12.7, 0.145, 16.9, 0.45, 5.5], "80 to 100": [10.7, 0.101, 9.9, 0.39, 7.3], "100 to 120": [7.7, 0.069, 4.8, 0.3, 7.1], "120 to 140": [6.1, 0.046, 2.5, 0.2, 8.2], "140 to 160": [6.5, 0.034, 2.0, 0.16, 9.6], "160 to 180": [6.0, 0.024, 1.2, 0.13, 7.1], "180 to 200": [3.9, 0.014, 0.5, 0.09, 5.3], "200 to 220": [4.0, 0.01, 0.3, 0.07, 5.9], "220 to 240": [3.6, 0.014, 0.4, 0.08, 7.9], "240 to 260": [4.5, 0.017, 0.6, 0.09, 12.0], "260 to 280": [4.1, 0.013, 0.4, 0.08, 8.0], "280 to 300": [3.6, 0.011, 0.3, 0.07, 6.0], "300 to 320": [1.2, 0.007, 0.1, 0.05, 2.5]}}, "dielectric_response": {"method": "Perturbation theory in r²SCAN+rVV10 by our DFT code, on one shifted k-point, with the ions' part from the harmonic modes at Γ. One soft mode can dominate that part in a cell, so these are medians over cells 3, 4, 5 and 6.", "known_error": "These weren't checked against measurements, and defect levels in a quenched cell's gap can inflate them. In 99 chalcogenide cells the electronic constant was a median 6% above that of a method in VASP, and the static one 9%. In cells 3, 5 and 6, the program warned that the k-points may be too few for this response.", "electronic_dielectric_constant": 11.2, "static_dielectric_constant": 25.1, "mean_born_charges_e": {"Ge": 2.34, "Se": -1.88, "Sn": 3.02, "Te": -0.64}}, "run_times": ["r²SCAN+rVV10 relaxation, perturbation theory and Allen–Feldman sums in our DFT code, 2 runs (100 atoms): 988 to 1,017 s each on 16 vCPUs (AMD EPYC).", "r²SCAN+rVV10 relaxation, perturbation theory with a field and Allen–Feldman sums in our DFT code, 5 runs (100 atoms): 1,075 to 2,575 s each on 16 vCPUs (AMD EPYC)."]}